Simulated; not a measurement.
{"formula": "Sc3AlO", "space_group": "Cmmm", "property": "electric field gradients and quadrupole couplings", "method": {"name": "r²SCAN", "program": "dft", "known_error": "In our tests on 74 crystals, 83 quadrupole couplings of various elements lay typically 10% from the measured ones, and within 25% four times in five, though small ones can be far off."}, "notes": ["The gradients are for atoms at rest. Vzz is the tensor's principal value of largest size. A coupling is the size of eQVzz/h, for the isotope's tabulated quadrupole moment Q (Stone, IAEA, INDC(NDS)-0833, 2021). A site's number counts its element's sites in the structure's order."], "caution": "Some of these results are doubtful; see the notes after them.", "structure": {"cell": {"a": 6.167, "b": 12.864, "c": 4.278}, "sites": [["Sc", "4e", 0.25, 0.25, 0], ["Sc", "4g", 0.2481, 0, 0], ["Sc", "4j", 0, 0.1306, 0.5], ["Al", "4j", 0, 0.3725, 0.5], ["O", "4i", 0, 0.1276, 0]], "relaxed_in": "r²SCAN", "starting_structure": "a calculated one from the Alexandria database"}, "values": {"sites": {"Sc1": {"Vzz_1e21_V_per_m2": -1.76, "asymmetry": 0.0, "isotope": "45Sc", "quadrupole_coupling_size_MHz": 9.38, "highest_NQR_line_MHz": 2.01}, "Sc2": {"Vzz_1e21_V_per_m2": -0.48, "asymmetry": 0.9, "isotope": "45Sc", "quadrupole_coupling_size_MHz": 2.56, "highest_NQR_line_MHz": 0.5}, "Sc3": {"Vzz_1e21_V_per_m2": 2.7, "asymmetry": 0.86, "isotope": "45Sc", "quadrupole_coupling_size_MHz": 14.4, "highest_NQR_line_MHz": 2.84}, "Al": {"Vzz_1e21_V_per_m2": 1.37, "asymmetry": 0.1, "Vzz_axis": "along b (along its bonds to Al and Sc)", "isotope": "27Al", "quadrupole_coupling_size_MHz": 4.86, "highest_NQR_line_MHz": 1.46}, "O": {"Vzz_1e21_V_per_m2": -2.04, "asymmetry": 0.18, "isotope": "17O", "quadrupole_coupling_size_MHz": 1.26, "highest_NQR_line_MHz": 0.377}}}, "ground_state": {"method": "r²SCAN", "program": "dft", "energy_above_hull_meV_per_atom": 45, "magnetic_order": "none"}, "notes_on_the_results": {"notes": ["By Löwdin's projections, Al's p orbital along the axis of Vzz holds 0.86 electrons, and the two across it 0.98 each on average. These counts move charge from anions to cations, so they compare only between sites with like neighbours, and to about 0.03 electron. In our tests an imbalance of under 0.2 electron followed the gradient poorly.", "At Sc1, Sc2, Sc3 and O, a coarser mesh of k-points may change the gradient by up to a quarter, or by 0.04 × 10²¹ V/m² where it is small.", "Where the asymmetry is near 1, Vzz's sign and axis say little.", "The remaining notes are on the crystal's structure and ground state.", "The crystal lies 45 meV per atom above another structure of this formula, one from OQMD in space group Pm-3m."]}, "run_times": {"this_property": ["r²SCAN single point with electric field gradients, 2 runs (10 atoms): 10 s (1,152 k-points) and 19 s (2,400 k-points) on 16 vCPUs (AMD EPYC).", "r²SCAN single point (10 atoms, 540 k-points, spin-polarised): 34 s on 16 vCPUs (AMD EPYC).", "Together these used 17 vCPU-minutes."]}}